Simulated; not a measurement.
{"formula": "Ba4AgZr3O12", "space_group": "Im-3m", "property": "plasma frequency and Fermi velocity", "method": {"name": "r²SCAN", "program": "The DFT code and BoltzTraP2 26.3.1", "known_error": "In our tests on 28 metals, its plasma frequencies missed the measured ones by 13% in the median and were mostly too high, most of all in the magnets Fe and FeSn, at 1.7 and 2.6 times the measured."}, "notes": ["BoltzTraP2 interpolated the bands from 35 irreducible k-points. The sums over the Fermi surface are at 300 K, without spin–orbit coupling. The plasma frequency is Drude's, unscreened. All electrons are taken to have one mean free path λ, which isn't calculated. Correlations that make electrons heavier are left out."], "caution": "The crystal's structure or ground state is in some doubt; see the notes after the results.", "values": {"plasma_frequency_eV": 2.43, "rms_fermi_velocity_1e5_m_per_s": 4.35, "resistivity_times_mean_free_path_1e-16_ohm_m2": 38.9}, "structure": {"cell": {"a": 8.363}, "sites": [["Ag", "2a", 0, 0, 0], ["Ba", "8c", 0.25, 0.25, 0.25], ["Zr", "6b", 0, 0.5, 0.5], ["O", "12d", 0.25, 0, 0.5], ["O", "12e", 0.2515, 0, 0]], "relaxed_in": "r²SCAN", "starting_structure": "a calculated one from the Alexandria database"}, "ground_state": {"method": "r²SCAN", "program": "dft", "energy_above_hull_meV_per_atom": 63, "magnetic_order": "none"}, "notes_on_the_results": {"notes": ["On their own k-mesh, these sums have 0.17 states per eV and atom at the Fermi level.", "The remaining notes are on the crystal's structure and ground state.", "The ground state's Fermi level lies about 0.9 eV below a gap of about 3.0 eV, with 3 holes between them for every 20 atoms.", "By the formula's charges, there are holes on its Ag or its anions, which r²SCAN may spread too far. So the real crystal may have moments or a gap, as most other salts with such holes do in our calculations."]}, "run_times": {"this_property": ["r²SCAN single point with band energies (20 atoms, 6×6×6 k-mesh, bands at 20 k-points): 26 s on 4 vCPUs (Intel Xeon).", "r²SCAN single point with band energies, 2 runs (20 atoms, 6×6×6 k-mesh): 20 s (bands at 35 k-points) and 59 s (bands at 320 k-points) on 16 vCPUs (Intel Xeon).", "BoltzTraP2, band interpolation and Boltzmann transport, 2 runs (20 atoms, 2 bands): 3 s (20 irreducible k-points) and 3 s (35 irreducible k-points) on 4 vCPUs (AMD EPYC).", "Together these used 23 vCPU-minutes."]}}